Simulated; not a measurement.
{"formula": "Ca(ClO2)2", "space_group": "Ccce", "property": "electric field gradients and quadrupole couplings", "method": {"name": "r²SCAN+rVV10", "program": "dft", "known_error": "In our tests on 74 crystals, 83 quadrupole couplings of various elements lay typically 10% from the measured ones, and within 25% four times in five, though small ones can be far off."}, "notes": ["The gradients are for atoms at rest. Vzz is the tensor's principal value of largest size. A coupling is the size of eQVzz/h, for the isotope's tabulated quadrupole moment Q (Stone, IAEA, INDC(NDS)-0833, 2021).", "The remaining notes are on the crystal's structure and ground state.", "The gap in r²SCAN+rVV10 is typically 20 to 30% too narrow, by our tests."], "structure": {"origin_choice": 2, "cell": {"a": 5.709, "b": 12.113, "c": 5.67}, "sites": [["Ca", "4a", 0, 0.25, 0.25], ["Cl", "8f", 0, 0.5758, 0.25], ["O", "16i", 0.1619, 0.1498, 0.5909]], "relaxed_in": "r²SCAN+rVV10", "starting_structure": "a measured one from the Crystallography Open Database"}, "values": {"sites": {"Ca": {"Vzz_1e21_V_per_m2": 2.01, "asymmetry": 0.19, "isotope": "43Ca", "quadrupole_coupling_size_MHz": 1.98, "highest_NQR_line_MHz": 0.424}, "Cl": {"Vzz_1e21_V_per_m2": -55.4, "asymmetry": 0.47, "Vzz_axis": "at 90° to its shortest bond (to O)", "isotope": "35Cl", "quadrupole_coupling_size_MHz": 109, "highest_NQR_line_MHz": 56.7}, "O": {"Vzz_1e21_V_per_m2": 23.6, "asymmetry": 0.3, "isotope": "17O", "quadrupole_coupling_size_MHz": 14.6, "highest_NQR_line_MHz": 4.3}}}, "ground_state": {"method": "r²SCAN+rVV10", "program": "dft", "energy_above_hull_meV_per_atom": 232, "magnetic_order": "none"}, "notes_on_the_results": {"notes": ["By Löwdin's projections, Cl's p orbital along the axis of Vzz holds 1.98 electrons, and the two across it 1.09 each on average. These counts move charge from anions to cations, so they compare only between sites with like neighbours, and to about 0.03 electron. In our tests such counts followed large changes of a gradient, but not always those of about 10%.", "The remaining notes are on the crystal's structure and ground state.", "Its volume ends 6% smaller than in the measured structure from which it began. The calculation leaves out thermal and zero-point expansion."]}, "run_times": {"this_property": ["r²SCAN+rVV10 single point with electric field gradients (14 atoms, 200 k-points): 13 s on 4 vCPUs (AMD EPYC).", "r²SCAN+rVV10 single point (14 atoms, 200 k-points): 17 s on 4 vCPUs (AMD EPYC).", "Together these used 2.0 vCPU-minutes."]}}